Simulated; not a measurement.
{"formula": "Li9Al4Sn5", "space_group": "P-3m1", "property": "relaxed structure and formation energy", "method": {"name": "r²SCAN", "program": "dft", "known_error": "On alloys and other crystals with few anions or none in our tests, it missed measured formation enthalpies by 0.05 eV per atom and volumes by 1.5% on average. Its competing phases and elements may have used any of our builds. Put on one zero, their energies agreed within 0.13 meV per atom in nine of ten, but about one magnetic run in fifty ended in another state."}, "notes": ["The values with spin–orbit coupling rest on a further run, with no atom moved. All the others leave it out.", "The hull is built from a list of measured and predicted phases of these elements, in the same method. Most of those were relaxed by a learned potential and then loosely by DFT, which in a few left the potential's cell as it was.", "The states at the Fermi level are averaged over about 0.1 eV.", "A label such as Li1 counts that element's sites, in the structure's order.", "The formation energy is relative to bcc Li, fcc Al and grey Sn.", "Our list of phases has no other structure of this formula, so none was compared.", "r²SCAN puts grey tin, the reference for Sn, about 0.1 eV per atom too far below white tin, the metal (against the real difference in Mehl et al., arXiv:2010.07168). So a metal's formation energy can be about 0.1 eV too high for each Sn atom, as our fit to measured intermetallics also finds, with a wide scatter. That changes its energy above the hull only where elemental Sn is a competing phase."], "caution": "Some of these results are doubtful; see the notes after them.", "structure": {"cell": {"a": 4.646, "c": 18.578}, "sites": [["Li", "1a", 0, 0, 0], ["Li", "2c", 0, 0, 0.1627], ["Li", "2d", "1/3", "2/3", 0.2334], ["Li", "2d", "1/3", "2/3", 0.4112], ["Li", "2d", "1/3", "2/3", 0.5548], ["Al", "2c", 0, 0, 0.3421], ["Al", "2d", "1/3", "2/3", 0.0612], ["Sn", "1b", 0, 0, 0.5], ["Sn", "2d", "1/3", "2/3", 0.7142], ["Sn", "2d", "1/3", "2/3", 0.9067]], "relaxed_in": "r²SCAN", "before_relaxation": {"source": "a calculated one from the Open Quantum Materials Database", "space_group": "P-3m1", "cell": {"a": 4.652, "c": 17.988}, "sites": [["Li", "1a", 0, 0, 0], ["Li", "2c", 0, 0, 0.1641], ["Li", "2d", "1/3", "2/3", 0.2264], ["Li", "2d", "1/3", "2/3", 0.4046], ["Li", "2d", "1/3", "2/3", 0.5534], ["Al", "2c", 0, 0, 0.3407], ["Al", "2d", "1/3", "2/3", 0.0594], ["Sn", "1b", 0, 0, 0.5], ["Sn", "2d", "1/3", "2/3", 0.715], ["Sn", "2d", "1/3", "2/3", 0.8999]]}}, "values": {"formation_energy_eV_per_atom": -0.205, "energy_above_hull_meV_per_atom": 112, "cohesive_energy_eV_per_atom": 2.7, "band_gap_eV": 0.0, "states_at_fermi_level_per_eV_per_atom": 0.2, "unenhanced_sommerfeld_coefficient_mJ_per_K2_per_mol_of_atoms": 0.46, "density_g_per_cm3": 3.65, "volume_Å3_per_atom": 19.29, "magnetic_order": "none", "formation_energy_with_spin_orbit_eV_per_atom": -0.205, "band_gap_with_spin_orbit_eV": 0.0, "states_at_fermi_level_with_spin_orbit_per_eV_per_atom": 0.19, "dimensions_of_bonding": 3, "is_polar": false, "nearest_neighbours_Å": {"Li–Li": 2.67, "Al–Sn": 2.75, "Li–Sn": 2.85, "Li–Al": 2.91}, "neighbours": {"Li1": "6 Al at 2.91 Å, 2 Li at 3.02 Å and 6 Sn at 3.19 Å", "Li2": "6 Sn (3 at 2.98 and 3 at 3.53 Å), 4 Li (3 at 2.99 and 1 at 3.02 Å) and 4 Al (3 at 3.28 and 1 at 3.33 Å)", "Li3": "3 Sn at 2.85 Å, 4 Li (3 at 2.99 and 1 at 3.30 Å) and 4 Al (1 at 3.20 and 3 at 3.36 Å)", "Li4": "5 Li (1 at 2.67, 3 at 2.76 and 1 at 3.30 Å), 3 Al at 2.97 Å and 3 Sn at 3.15 Å [3 more Sn at 3.55 Å]", "Li5": "4 Li (1 at 2.67 and 3 at 2.76 Å), 4 Sn (3 at 2.87 and 1 at 2.96 Å) and 3 Al at 3.30 Å", "Al1": "4 Sn (3 at 2.88 and 1 at 2.93 Å) and 10 Li at 2.97 to 3.36 Å", "Al2": "4 Sn (3 at 2.75 and 1 at 2.87 Å) and 7 Li (3 at 2.91, 1 at 3.20 and 3 at 3.28 Å)", "Sn1": "12 Li (6 at 2.87 and 6 at 3.15 Å) and 2 Al at 2.93 Å", "Sn2": "10 Li (4 at 2.85 to 2.96 and 6 at 3.53 to 3.55 Å), 3 Al at 2.88 Å and 1 Sn at 3.58 Å", "Sn3": "4 Al (3 at 2.75 and 1 at 2.87 Å), 6 Li (3 at 2.98 and 3 at 3.19 Å) and 1 Sn at 3.58 Å [3 more Li at 3.74 Å]"}, "shortest_distances_of_other_pairs_Å": {"Al–Al": 3.52}, "lowest_mixture_of_other_formulas": [{"formula": "Li7Sn3", "space_group": "P2_1/m", "share_of_atoms": 0.556, "formation_energy_eV_per_atom": -0.431, "structure_is_from": "the Materials Project"}, {"formula": "LiAlSn", "space_group": "F-43m", "share_of_atoms": 0.333, "formation_energy_eV_per_atom": -0.232, "structure_is_by_analogy": true}, {"formula": "Al", "share_of_atoms": 0.111}], "energy_above_that_mixture_meV_per_atom": 112}, "notes_on_the_results": {"notes": ["DFT reaches this structure both by itself and after a learned potential has taken the relaxation's first steps. No distortion of lower symmetry was looked for, except any that an order of spins or orbitals brings, so the crystal may be unstable against one.", "In a separate calculation of its elastic constants at 0 K, a strain lowered the structure's energy, so it came out mechanically unstable. These values are for it undistorted.", "No moments survive from a start with parallel spins."]}, "run_times": {"relaxation_and_ground_state": ["r²SCAN single point, 3 runs (18 atoms): from 15 s (144 k-points, light settings) to 22 s (36 k-points, spin-polarised) on 4 vCPUs (AMD EPYC), summing to 55 s.", "r²SCAN single point, 2 runs (18 atoms): 8 s (324 k-points) and 9 s (144 k-points, spin-polarised, light settings) on 16 vCPUs (AMD EPYC).", "r²SCAN relaxation, 3 runs (18 atoms): from 8 s (72 k-points, 5 steps) to 19 s (144 k-points, 9 steps) on 16 vCPUs (AMD EPYC), summing to 40 s.", "r²SCAN single point with band energies (18 atoms, 225 k-points, bands at 95 k-points): 12 s on 16 vCPUs (AMD EPYC).", "r²SCAN single point with density of states (18 atoms, 98 k-points, 784-point k-mesh for the density of states): 10 s on 16 vCPUs (AMD EPYC).", "r²SCAN+SOC single point with density of states (18 atoms, 98 k-points, 784-point k-mesh for the density of states): 33 s on 16 vCPUs (AMD EPYC).", "Together these used 34 vCPU-minutes."]}}